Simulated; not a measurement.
{"formula": "Sr2CaSnO", "space_group": "P4/mmm", "property": "relaxed structure and formation energy", "method": {"name": "r²SCAN+rVV10", "program": "dft"}, "notes": ["A learned potential took the relaxation's first steps, and DFT finished it. No distortion of lower symmetry was looked for, except any that an order of spins or orbitals brings, so the crystal may be unstable against one.", "The values with spin–orbit coupling rest on a further run, with no atom moved. All the others leave it out.", "The hull is built from a list of measured and predicted phases of these elements, in the same method. Most of those were relaxed by a learned potential and then loosely by DFT, which in a few left the potential's cell as it was.", "The formation energy is relative to fcc Sr (ferromagnetic in r²SCAN+rVV10, unlike the real metal; the moments lower that metal by about 8 meV per Sr atom), fcc Ca, grey Sn and O₂ molecules.", "Our list of phases has no other structure of this formula, so none was compared."], "caution": "Some of these results are doubtful; see the notes after them.", "structure": {"cell": {"a": 5.086, "c": 4.895}, "sites": [["Sr", "2e", 0, 0.5, 0.5], ["Ca", "1a", 0, 0, 0], ["Sn", "1c", 0.5, 0.5, 0], ["O", "1b", 0, 0, 0.5]], "relaxed_in": "r²SCAN+rVV10", "before_relaxation": {"source": "a calculated one from the Alexandria database", "space_group": "P4/mmm", "cell": {"a": 5.151, "c": 4.935}, "sites": [["Sr", "2e", 0, 0.5, 0.5], ["Ca", "1a", 0, 0, 0], ["Sn", "1c", 0.5, 0.5, 0], ["O", "1b", 0, 0, 0.5]]}}, "values": {"formation_energy_eV_per_atom": -1.755, "energy_above_hull_meV_per_atom": 23, "cohesive_energy_eV_per_atom": 4.24, "band_gap_eV": 0.0, "states_at_fermi_level_per_eV_per_atom": 0.007, "unenhanced_sommerfeld_coefficient_mJ_per_K2_per_mol_of_atoms": 0.015, "density_g_per_cm3": 4.59, "volume_Å3_per_atom": 25.33, "magnetic_order": "none", "formation_energy_with_spin_orbit_eV_per_atom": -1.756, "band_gap_with_spin_orbit_eV": 0.0, "states_at_fermi_level_with_spin_orbit_per_eV_per_atom": 0.007, "dimensions_of_bonding": 3, "is_polar": false, "nearest_neighbours_Å": {"Ca–O": 2.45, "Sr–O": 2.54, "Sr–Sn": 3.53}, "neighbours": {"Sr": "2 O at 2.54 Å (180° apart), 4 Ca at 3.53 Å and 4 Sn at 3.53 Å", "Ca": "2 O at 2.45 Å (180° apart), 8 Sr at 3.53 Å and 4 Sn at 3.60 Å", "Sn": "8 Sr at 3.53 Å and 4 Ca at 3.60 Å [cuboctahedron]", "O": "2 Ca at 2.45 Å and 4 Sr at 2.54 Å [OCa₂Sr₄ octahedron]"}, "shortest_distances_of_other_pairs_Å": {"Sr–Sr": 3.6}, "lowest_mixture_of_other_formulas": [{"formula": "Sr3SnO", "space_group": "Pm-3m", "share_of_atoms": 0.667, "formation_energy_eV_per_atom": -1.744, "structure_is_from": "the Materials Project"}, {"formula": "Ca3SnO", "space_group": "Pm-3m", "share_of_atoms": 0.333, "formation_energy_eV_per_atom": -1.848, "structure_is_from": "the Materials Project"}], "energy_above_that_mixture_meV_per_atom": 23}, "notes_on_the_results": {"notes": ["The states at the Fermi level are averaged over about 0.1 eV. The mesh of k-points doesn't resolve so few, so they and the Sommerfeld coefficient are only rough.", "No moments survive from a start with parallel spins.", "It has no gap, as the valence and conduction bands overlap, by at least 0.07 eV.", "With spin–orbit coupling it has no gap, as the valence and conduction bands overlap by at least 0.02 eV. Without it there is none, as they overlap by at least 0.07 eV. The two overlaps come from different k-points, so a change in them needn't all be the coupling's.", "Its bands, in r²SCAN+rVV10, touch or overlap only slightly, and that functional can close a real gap."], "on_the_method": {"known_error": "On compounds with a large volume per atom in our tests, it missed measured formation enthalpies by 0.06 eV per atom and volumes by 1.7% on average. Its competing phases and elements may have used any of our builds. Put on one zero, their energies agreed within 0.13 meV per atom in nine of ten, but about one magnetic run in fifty ended in another state."}}, "run_times": {"relaxation_and_ground_state": ["The learned potential PET-MAD, first guess at the structure, which DFT may not use (5 atoms): 12 s on 4 vCPUs (AMD EPYC).", "r²SCAN+rVV10 single point, 4 runs (5 atoms): from 5 s (5×5×5 k-mesh, light settings) to 9 s (288 k-points) on 4 vCPUs (AMD EPYC), summing to 27 s.", "r²SCAN+rVV10 relaxation (5 atoms, 128 k-points, 4 steps): 10 s on 4 vCPUs (AMD EPYC).", "r²SCAN+rVV10 single point with band energies, 3 runs (5 atoms, 180 k-points): from 6 s (bands at 17 k-points) to 7 s (bands at 14 k-points) on 4 vCPUs (AMD EPYC), summing to 20 s.", "r²SCAN+rVV10 single point with band energies (5 atoms, 180 k-points, bands at 526 k-points): 11 s on 16 vCPUs (AMD EPYC).", "r²SCAN+rVV10 single point with density of states (5 atoms, 128 k-points, 1,024-point k-mesh for the density of states): 12 s on 4 vCPUs (AMD EPYC).", "r²SCAN+rVV10+SOC single point with density of states (5 atoms, 128 k-points, 1,024-point k-mesh for the density of states): 25 s on 16 vCPUs (AMD EPYC).", "r²SCAN+rVV10+SOC single point with band energies (5 atoms, 128 k-points, bands at 14 k-points): 11 s on 4 vCPUs (AMD EPYC).", "Together these used 16 vCPU-minutes."]}}